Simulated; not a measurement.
{"fragment": "Ta(NH2)Cp(CO)3", "formula": "TaC8H7NO3", "abbreviations": {"Cp": "cyclopentadienyl, C5H5"}, "face": "ε-TaN(10-11)", "about": "Part of a network of reactions for the thermal atomic layer deposition of TaN on itself. The slab was cut from the crystal at rev-vdW-DF2's lattice (a = 5.210, c = 2.913 Å), and is 9.2 Å thick, with its lowest 58% of atoms held and N outermost. In rev-vdW-DF2 it had the lowest surface energy of 12 endings with the film's own formula, of 4 low-index faces that aren't polar, each in its smallest cell. In rev-vdW-DF2's tests of this slab with Cl, CO and an adatom, a finer k-mesh than the energies' moved an energy of adsorption by up to 0.02 eV (0.7%), a wider cell (where the site was the same) by 0.006 eV (0.3%), and more held layers by 0.03 eV (1.1%), where the percentages are of those energies' mean size. Vibrations are taken on a rigid slab, so by the reduced mass the stretch of a bond to one of its N, other than H's, can be a quarter or more too low. The film is taken to be this form of the crystal, though it may grow in another, or be amorphous.", "method": "Plane-wave PAW DFT. rev-vdW-DF2 made the structures and vibrations, from starts that learned potentials proposed, and r²SCAN+rVV10, optB88-vdW and RPBE are single points on those structures. optB88-vdW is close kin to rev-vdW-DF2, so their agreement shows little, and RPBE has no dispersion, so it binds large fragments too weakly. A star marks what is adsorbed. Each fragment is alone in its cell on a clean face, where a film that grows is crowded and rough. Energies are electronic, with no zero-point energy unless they say so. The slab is Ta84N84, with its lowest 98 atoms held, in a cell of 1.96 nm² by 27.5 Å, with a dipole correction. Its k-mesh is 2×2 shifted for structures and 2×2 shifted for energies, which are extrapolated from a Gaussian smearing of 0.2 eV. Each energy had a search for lower electronic states. rev-vdW-DF2's also tested for a magnet, and the other methods have spin only where it found one. Free molecules and solids were relaxed in rev-vdW-DF2 too, in cells and meshes of their own, and each method has one cutoff for them and the slab. Atoms count as bonded within 1.22 times the sum of their covalent radii plus 0.1 Å, and hollows of different stacking aren't told apart. Wavenumbers are with the slab held still, so by the reduced mass the stretch of a bond to one of its atoms is too low, by up to about half where that atom is much the lighter.", "search": "The learned potential PET-MAD relaxed 112 starts, which were made by docking it at random sites. It then tried 96 changes to the lowest. Another learned potential relaxed 144 more starts. DFT relaxed 4 of the proposed structures.", "known_errors": ["Against 9 binding energies of H, O and small molecules on Ru, Rh and Ir, derived from measurements, the mean absolute error was 0.33 eV (29% of the mean size) in rev-vdW-DF2, 0.49 (43%) in r²SCAN+rVV10, 0.33 (29%) in optB88-vdW and 0.29 (25%) in RPBE. In rev-vdW-DF2, all of them were too strong. RPBE's error is mostly that of NH₃ and two alkanes, which it binds too weakly or not at all. In rev-vdW-DF2, 7 differences between them of over 0.2 eV (0.61 on average) were 25% off, and 100% had the right sign. So rev-vdW-DF2 missed our pass mark (0.2 eV and 25%, with differences under 50% off and 85% right in sign). Trends between faces are barely tested. No measured case had a halogen, a precursor or a large ligand, or was on Mo or a compound.", "In all 26 whole reactions that were checked against tabulated enthalpies (of metal halides, carbonyls and RuO₄), all four methods put the way from the gaseous precursor to the film too far uphill, by a mean 1.6 to 1.9 eV a molecule (47% to 57% of the mean size). Their spread doesn't show this error, and how it's shared among the steps is unknown.", "A random 75 early fragments were searched again, about three times as hard and from another seed. In rev-vdW-DF2 that found a state over 0.1 eV lower (3% of a mean formation energy) in 6 of them, by at most 0.8 eV. The larger ones among them had had about 50 to 65 starts on PET-MAD, where later ones have 112."], "first_starts_that_became_something_else_on_PET-MAD": {"Ta(OCCO)(NH2)Cp(CO)*": 13, "TaCp(CO)3* + NH2*": 8, "Ta(NH2CO)Cp(CO)2*": 5, "Ta(NH2)Cp(CO)2* + CO*": 4, "others": 12}, "formation_energy_eV": {"reaction": "Ta(solid) + 8 CH4(g) + 3 H2O(g) + NH3(g) → Ta(NH2)Cp(CO)3* + 17 H2(g)", "rev-vdW-DF2": 5.79, "r²SCAN+rVV10": 6.65, "optB88-vdW": 5.47, "RPBE": 9.94, "range": "4.47 eV, 64% of their mean size (1.18 eV without RPBE)", "signs": "agree"}, "in_rev-vdW-DF2": {"bonded": "Ta to 1 N and 3 Ta; C to 1 N and 1 Ta; O to 1 Ta (×2); C to 3 Ta (×2); O to 2 Ta; N to 1 Ta", "bonds_to_the_slab_Å": {"Ta1–N(s)": [2.25], "Ta1–Ta(s)": [2.96, 2.96, 3.42], "C12–N(s)": [1.38], "C12–Ta(s)": [2.43], "O13–Ta(s)": [2.14], "C14–Ta(s)": [2.23, 2.28, 2.79], "O15–Ta(s)": [2.03], "C16–Ta(s)": [2.19, 2.36, 2.42], "O17–Ta(s)": [2.19, 2.22], "N18–Ta(s)": [2.07]}, "own_bonds_Å": {"Ta1–C2": 2.41, "Ta1–C4": 2.38, "C2–C4": 1.42, "Ta1–C6": 2.39, "C4–C6": 1.43, "Ta1–C8": 2.43, "C6–C8": 1.42, "Ta1–C10": 2.43, "C2–C10": 1.43, "C8–C10": 1.42, "Ta1–C12": 2.3, "C12–O13": 1.33, "Ta1–C14": 2.17, "C14–O15": 1.36, "Ta1–C16": 2.34, "C16–O17": 1.44, "Ta1–N18": 2.41}, "bader_charge_e": -2.3, "bader_charges_e": {"Ta1": 1.94, "C2": -0.15, "C4": -0.13, "C6": -0.13, "C8": -0.12, "C10": -0.14, "C12": 0.75, "O13": -1.12, "C14": -0.34, "O15": -1.1, "C16": -0.54, "O17": -1.11, "N18": -1.28}, "work_function_eV": {"clean": 4.27, "with_it": 3.91}, "d_band_centre_of_the_bonded_atoms_when_clean_eV": 0.92, "largest_move_of_a_slab_atom_Å": 0.17, "wavenumbers_cm-1": "59 72 85 115 138 155 212 225 228 281 305 313 319 330 336 342 348 381 444 488 500 521 525 556 586 600 601 624 652 697 805 822 827 829 834 841 848 907 921 955 999 1005 1040 1053 1061 1120 1146 1244 1355 1363 1420 1423 1482 3136 3143 3152 3155 3163 3279 3451", "poses_and_their_eV_above_it_on_the_structures_mesh": [["Ta to 1 N and 3 Ta; C to 1 N and 1 Ta; O to 1 Ta (×2); C to 3 Ta (×2); O to 2 Ta; N to 1 Ta", 0.0], ["Ta to 1 N and 3 Ta; C to 1 N and 1 Ta; O to 1 Ta (×2); C to 2 Ta; C to 3 Ta; O to 2 Ta; N to 1 Ta", 0.14], ["Ta to 1 N and 3 Ta; C to 2 Ta; O to 1 Ta; C to 3 Ta; O to 2 Ta; N to 1 Ta", 0.39]], "structure_Å": "Ta1 0.00 0.00 1.43; C2 0.25 -0.39 3.79; H3 1.00 -1.11 4.14; C4 -1.09 -0.68 3.43; H5 -1.57 -1.66 3.44; C6 -1.71 0.53 3.01; H7 -2.73 0.63 2.63; C8 -0.75 1.57 3.13; H9 -0.90 2.62 2.87; C10 0.46 1.00 3.60; H11 1.38 1.55 3.78; C12 1.02 -2.04 1.10; O13 2.29 -2.37 1.31; C14 -1.72 -1.12 0.70; O15 -2.88 -1.47 1.31; C16 0.11 2.09 0.36; O17 -0.03 3.49 0.63; N18 2.40 0.27 1.46; H19 2.68 0.99 2.12; H20 2.78 -0.64 1.73; Ta(s) -0.94 -1.96 -1.22; Ta(s) -1.46 1.19 -0.86; N(s) 0.19 -0.14 -0.80; Ta(s) 2.05 1.01 -0.44; Ta(s) 2.42 -2.58 -0.82; N(s) 0.46 -2.85 0.14; Ta(s) -3.66 -0.92 -0.48; Ta(s) 1.15 3.60 -1.20; Ta(s) -1.59 4.57 -0.52"}, "run_times": ["a search for a fragment's poses with the learned potential PET-MAD (188 atoms): 1,954 s on 16 vCPUs (AMD EPYC).", "relaxations with a learned potential, and not DFT (188 atoms): 56 s on one shared H100.", "rev-vdW-DF2 relaxation of a slab, 5 runs (168 to 188 atoms): 202 to 3,618 s each on 16 vCPUs (AMD EPYC, Intel Xeon).", "a run of the DFT code that needed more memory, 2 runs (168 to 188 atoms): 312 to 443 s each on 16 vCPUs (AMD EPYC).", "rev-vdW-DF2 single point on a slab, with a search for lower electronic states, 2 runs (168 to 188 atoms): 890 to 1,023 s each on 32 vCPUs (AMD EPYC).", "r²SCAN+rVV10 single point on a slab, with a search for lower electronic states, 2 runs (168 to 188 atoms): 1,000 to 1,312 s each on 16 vCPUs (Intel Xeon).", "optB88-vdW single point on a slab, with a search for lower electronic states, 2 runs (168 to 188 atoms): 251 to 496 s each on 16 vCPUs (AMD EPYC, Intel Xeon).", "RPBE single point on a slab, with a search for lower electronic states, 2 runs (168 to 188 atoms): 180 to 431 s each on 16 vCPUs (AMD EPYC, Intel Xeon).", "rev-vdW-DF2 single point on a slab, with a search for lower electronic states (168 atoms): 192 s on 16 vCPUs (AMD EPYC).", "rev-vdW-DF2 force constants of an adsorbate by finite differences in the DFT code, 4 runs (188 atoms): 2,958 to 3,779 s each on 16 vCPUs (AMD EPYC, Intel Xeon)."]}